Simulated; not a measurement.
{"material": "amorphous SiO₂/largely crystalline HfO₂ with an oxide layer of Sn, at 3.6×10¹⁴ cations/cm²", "family": "thinner and thicker dipole layers between amorphous silica and largely crystalline hafnia", "design": {"dopant": "Sn", "codopant": null, "share": 50, "cations": 4}, "added_cations_1e14_per_cm2": {"Sn": 3.63}, "method": "Learned potentials made this structure. NEP89 quenched the two films, and PET-MAD relaxed them, and then, with every mass set to 25 u, melted the middle of the stack at 5000 K, held it at 3200 K for 4.5 ps, cooled it to 1400 K in 9 ps and then to 100 K, and relaxed it. r²SCAN at 500 eV (PAW, Γ point, dipole correction) then relaxed it for up to 12 steps, towards 0.12 eV/Å. Atoms tagged 0 stayed where the potentials put them, and those tagged 2 moved as one body. The undoped stacks' and crystalline oxides' values were calculated beforehand in the DFT code, with the same PAW files. A threshold shift is the vacuum step of a blank, which is the same stack with a layer of HfO₂, less this stack's. The blank's layer has as many cations as this one. What HSE06 adds to the blank is taken from a blank with eight. No cell was tested for whether bonds still join the silica to the hafnia.", "check_against_measurements": "At this dose the method failed its check. With La, Al and Y, mean shifts from the blank were 0.165 V off, where predicting no shift gives 0.166, though the three came out in the measured order. From the stack with no layer, which wasn't the check's zero, they were 0.05 V off. The measured values were interpolated or scaled from other doses, and the other elements and quantities are unchecked at this one. No measured shift was compared for Sn.", "limits": "There is no silicon channel, gate metal or fixed charge, and the layer was put at the interface by hand. The potentials have no explicit long-range electrostatics. PET-MAD's energies favour large dipoles more than r²SCAN's do, so it probably exaggerates differences between layers. The slab's free faces can set its gap. The melt's height is fixed by an assumed volume for each oxide, which the added thickness mostly repeats.", "note": "This is one small glass. Its step scatters from glass to glass by 0.6 to 1.2 V, depending on the layer, so only the mean of many is a prediction. A state's shares are as the DFT code divides it among the atoms, and another division would give other shares.", "zero_of_the_shifts": "The blank only adds HfO₂ to HfO₂, which should shift nothing, yet its vacuum step lies 0.21 ± 0.05 V from that of the stack with no layer, for an unknown cause. So the zero of these shifts is unsure by about that much, and those from the blank were mostly more negative than the measured ones. This layer's mean shift is negative from the blank and positive from the stack with no layer, so the calculation doesn't show which way it moves a threshold.", "threshold_shift_of_all_cells_V": {"mean": -0.082, "standard_error": 0.066, "cells": 118, "mean_from_the_stack_with_no_layer": 0.111}, "r2SCAN": {"vacuum_step_hafnia_less_silica_eV": -2.249, "slab_gap_eV": 3.119, "highest_filled_state_shares": {"Si": 0.02, "O": 0.94, "Hf": 0.04, "Sn": 0.01}, "lowest_empty_state_shares": {"Si": 0.02, "O": 0.56, "Hf": 0.09, "Sn": 0.33}, "threshold_shift_V": 0.442, "largest_force_left_eV_per_angstrom": 0.094, "dopants": {"Sn": {"effective_coordination_number": 4.41, "oxygen_bond_angstrom": 1.994, "share_of_its_oxygens_on_Si": 0.5, "share_of_its_oxygens_on_Hf": 0.61}}, "Si_O_Si_bridges": 41, "oxygens_on_one_Si": 14, "O_O_bonds": 0}, "structure_from_the_learned_potentials": {"cell_angstrom": [10.5, 10.5, 28.0], "elements": "Si O O Si O O Si O O O O O O O O O O O Si Si O Si O O O O Si Si O O Si O O Si Si O Si O Si Si O O O O Si Si O O O O O O O Si Si O O O Si Si Si O O Si O O O Si O O O Si O Hf Hf O Hf O O O Hf O O Hf O O O O O O Hf Hf Hf O O O O Hf O Hf Hf O O Hf Hf O O Hf O Hf Hf O Hf O Hf O Hf O O O O O Hf O O Hf O O O Hf O O O O O O O O O O O Hf O Hf O Sn O O O O O O O Sn Sn Sn", "tags": "110110010111001001101111011001000100010100000111100100100011011010001010111222122112212221121211222211121221122221121111221122121121211221221112111111111111", "positions_angstrom": [[4.107, 2.423, 13.22], [3.217, 6.666, 9.774], [6.627, 9.704, 5.405], [10.011, 2.296, 12.255], [8.155, 0.468, 15.031], [6.718, 4.893, 7.599], [4.509, 2.993, 8.312], [5.885, 2.921, 9.162], [7.6, 8.615, 7.696], [0.094, 1.018, 13.077], [5.206, 5.724, 11.22], [9.332, 6.848, 8.651], [5.556, 5.339, 5.261], [1.045, 4.351, 5.922], [4.019, 10.321, 15.26], [8.348, 3.036, 8.262], [1.243, 9.675, 5.536], [7.449, 4.772, 10.17], [1.963, 6.194, 10.714], [0.204, 8.68, 6.312], [4.971, 5.67, 13.788], [4.028, 8.934, 14.392], [3.947, 1.177, 12.194], [0.864, 7.376, 10.386], [4.457, 6.346, 7.381], [8.388, 2.294, 12.504], [4.157, 5.362, 12.4], [7.862, 9.688, 6.482], [9.864, 2.401, 6.225], [1.369, 4.717, 10.353], [4.021, 10.445, 8.421], [7.293, 3.114, 5.814], [2.915, 6.08, 5.288], [1.159, 3.145, 9.904], [3.371, 5.82, 8.444], [4.822, 3.277, 6.732], [7.117, 3.914, 8.842], [9.116, 8.832, 9.933], [1.555, 5.878, 6.178], [6.758, 6.056, 10.908], [3.652, 4.265, 8.861], [3.831, 10.454, 5.301], [1.917, 5.953, 7.759], [3.85, 1.557, 8.511], [6.113, 4.17, 6.26], [2.992, 0.745, 10.921], [6.827, 7.27, 9.815], [0.204, 3.618, 12.934], [3.85, 3.778, 12.372], [1.891, 1.73, 6.154], [5.171, 9.845, 7.44], [2.389, 2.183, 10.387], [8.015, 0.734, 6.97], [0.844, 2.901, 6.658], [10.422, 4.252, 14.374], [9.223, 9.119, 5.804], [2.683, 10.059, 7.586], [0.941, 3.118, 8.272], [10.38, 8.004, 9.239], [8.08, 7.882, 9.03], [2.395, 0.167, 6.099], [2.717, 6.123, 12.169], [2.969, 9.137, 13.197], [8.362, 2.306, 6.791], [3.939, 10.209, 10.013], [4.749, 7.971, 5.382], [0.517, 7.113, 5.92], [4.431, 6.442, 5.767], [7.501, 6.506, 12.261], [0.293, 8.938, 7.919], [10.361, 2.506, 10.677], [5.069, 9.499, 5.841], [1.974, 6.799, 17.764], [5.982, 2.351, 18.417], [0.866, 8.905, 18.574], [3.63, 9.082, 20.919], [4.748, 7.333, 21.208], [6.113, 0.33, 22.68], [2.729, 9.18, 17.968], [3.629, 5.587, 20.92], [4.745, 0.332, 21.205], [4.555, 2.175, 17.004], [3.518, 7.729, 15.37], [7.411, 9.076, 22.309], [3.63, 2.084, 20.918], [10.332, 7.302, 19.169], [8.881, 5.579, 20.92], [6.157, 2.076, 20.722], [8.555, 0.326, 22.731], [10.132, 9.06, 16.905], [2.619, 3.102, 16.233], [2.162, 9.08, 22.313], [0.706, 5.507, 18.523], [3.306, 3.834, 22.732], [3.594, 4.728, 15.935], [1.892, 3.798, 18.149], [8.555, 3.824, 22.73], [4.745, 3.835, 21.206], [8.56, 7.328, 22.737], [7.408, 2.075, 22.306], [6.414, 9.032, 18.658], [5.422, 5.9, 17.014], [10.484, 0.211, 19.05], [2.16, 2.082, 22.308], [3.851, 7.286, 17.22], [0.864, 3.833, 22.682], [8.882, 9.076, 20.919], [9.904, 7.441, 15.371], [9.003, 3.568, 14.929], [9.999, 7.328, 21.211], [9.995, 3.827, 21.206], [0.911, 9.071, 20.728], [7.41, 5.577, 22.309], [7.484, 0.187, 18.081], [6.424, 5.767, 18.707], [3.312, 7.335, 22.739], [0.759, 2.12, 18.607], [4.925, 7.307, 19.132], [2.072, 1.272, 17.324], [3.094, 2.316, 14.45], [6.158, 9.074, 20.724], [6.118, 7.328, 22.682], [3.876, 0.17, 17.177], [9.795, 5.643, 17.032], [6.114, 3.831, 22.68], [2.16, 5.583, 22.312], [5.028, 0.449, 18.991], [0.907, 2.076, 20.724], [7.457, 4.011, 18.439], [8.845, 3.845, 17.004], [6.158, 5.578, 20.724], [10.313, 5.843, 14.3], [0.908, 5.576, 20.726], [10.03, 3.787, 19.032], [7.51, 7.411, 18.524], [3.306, 0.334, 22.73], [8.88, 2.075, 20.916], [5.498, 8.561, 13.804], [0.868, 7.327, 22.687], [0.864, 0.332, 22.681], [6.974, 2.947, 16.284], [5.495, 4.426, 15.47], [5.181, 8.955, 17.147], [9.996, 0.327, 21.206], [7.137, 5.425, 15.105], [8.953, 0.169, 16.779], [5.017, 3.883, 19.122], [0.865, 3.753, 15.581], [1.675, 10.34, 11.168], [0.247, 8.693, 14.163], [9.713, 1.988, 17.214], [8.126, 7.954, 15.02], [5.635, 2.71, 13.937], [7.594, 2.2, 14.314], [1.178, 9.882, 12.989], [6.705, 7.025, 13.99]]}, "structure_after_r2SCAN": {"cell_angstrom": [10.5, 10.5, 28.0], "elements": "Si O O Si O O Si O O O O O O O O O O O Si Si O Si O O O O Si Si O O Si O O Si Si O Si O Si Si O O O O Si Si O O O O O O O Si Si O O O Si Si Si O O Si O O O Si O O O Si O Hf Hf O Hf O O O Hf O O Hf O O O O O O Hf Hf Hf O O O O Hf O Hf Hf O O Hf Hf O O Hf O Hf Hf O Hf O Hf O Hf O O O O O Hf O O Hf O O O Hf O O O O O O O O O O O Hf O Hf O Sn O O O O O O O Sn Sn Sn", "tags": "110110010111001001101111011001000100010100000111100100100011011010001010111222122112212221121211222211121221122221121111221122121121211221221112111111111111", "positions_angstrom": [[3.824, 2.381, 13.152], [3.176, 6.654, 9.778], [6.627, 9.704, 5.405], [9.725, 2.311, 12.105], [7.92, 0.56, 15.064], [6.718, 4.893, 7.599], [4.509, 2.993, 8.312], [5.885, 2.923, 9.16], [7.6, 8.615, 7.696], [-0.014, 1.165, 12.979], [5.14, 5.669, 11.196], [9.298, 6.858, 8.667], [5.556, 5.339, 5.261], [1.045, 4.351, 5.922], [3.618, 10.409, 15.114], [8.348, 3.036, 8.262], [1.243, 9.675, 5.536], [7.427, 4.77, 10.189], [1.902, 6.186, 10.693], [0.204, 8.68, 6.312], [4.891, 5.566, 13.763], [3.664, 8.973, 14.31], [3.756, 1.118, 12.152], [0.825, 7.385, 10.38], [4.457, 6.346, 7.381], [8.108, 2.112, 12.37], [4.061, 5.313, 12.347], [7.862, 9.688, 6.482], [9.864, 2.401, 6.225], [1.292, 4.707, 10.355], [4.021, 10.445, 8.421], [7.293, 3.114, 5.814], [2.915, 6.08, 5.288], [1.055, 3.138, 9.89], [3.371, 5.82, 8.444], [4.822, 3.277, 6.732], [7.117, 3.914, 8.842], [9.1, 8.856, 9.931], [1.555, 5.878, 6.178], [6.704, 6.028, 10.948], [3.652, 4.265, 8.861], [3.831, 10.454, 5.301], [1.917, 5.953, 7.759], [3.85, 1.557, 8.511], [6.113, 4.17, 6.26], [2.842, 0.707, 10.845], [6.835, 7.279, 9.9], [-0.314, 3.775, 12.681], [3.698, 3.749, 12.3], [1.891, 1.73, 6.154], [5.171, 9.845, 7.44], [2.278, 2.173, 10.364], [8.015, 0.734, 6.97], [0.844, 2.901, 6.658], [9.869, 4.436, 14.086], [9.223, 9.119, 5.804], [2.683, 10.059, 7.586], [0.941, 3.118, 8.272], [10.351, 8.017, 9.23], [8.054, 7.893, 9.052], [2.395, 0.167, 6.099], [2.645, 6.113, 12.158], [2.69, 9.152, 13.043], [8.362, 2.306, 6.791], [3.849, 10.18, 10.0], [4.749, 7.971, 5.382], [0.517, 7.113, 5.92], [4.431, 6.442, 5.767], [7.321, 6.418, 12.39], [0.293, 8.938, 7.919], [10.204, 2.484, 10.558], [5.069, 9.499, 5.841], [1.461, 7.167, 17.734], [5.571, 2.556, 18.282], [0.436, 9.096, 18.438], [3.141, 9.34, 20.782], [4.258, 7.592, 21.071], [5.623, 0.589, 22.544], [2.296, 9.5, 17.848], [3.139, 5.845, 20.783], [4.256, 0.591, 21.068], [4.14, 2.497, 16.808], [3.004, 7.866, 15.308], [6.922, 9.334, 22.172], [3.141, 2.343, 20.781], [9.803, 7.556, 19.039], [8.391, 5.838, 20.783], [5.667, 2.335, 20.585], [8.066, 0.585, 22.594], [9.774, 9.29, 16.768], [2.033, 3.254, 15.905], [1.673, 9.339, 22.176], [0.193, 5.765, 18.388], [2.817, 4.093, 22.595], [3.12, 4.749, 15.478], [1.361, 4.1, 17.842], [8.066, 4.083, 22.593], [4.256, 4.093, 21.069], [8.07, 7.587, 22.6], [6.918, 2.334, 22.17], [5.972, 9.268, 18.527], [4.652, 5.997, 16.971], [9.956, 0.479, 18.816], [1.67, 2.341, 22.171], [3.354, 7.61, 17.182], [0.374, 4.091, 22.545], [8.392, 9.334, 20.782], [9.59, 7.623, 15.253], [8.421, 3.77, 14.618], [9.51, 7.586, 21.074], [9.506, 4.086, 21.07], [0.421, 9.33, 20.592], [6.921, 5.835, 22.172], [7.068, 0.43, 18.051], [5.864, 5.976, 18.543], [2.822, 7.593, 22.602], [0.294, 2.461, 18.444], [4.445, 7.584, 19.024], [1.622, 1.546, 17.164], [2.674, 2.301, 14.267], [5.669, 9.333, 20.588], [5.629, 7.587, 22.545], [3.432, 0.453, 16.987], [9.424, 5.924, 16.827], [5.624, 4.089, 22.543], [1.67, 5.842, 22.175], [4.552, 0.723, 18.822], [0.417, 2.335, 20.587], [6.989, 4.299, 18.264], [8.227, 4.242, 16.677], [5.668, 5.836, 20.587], [9.787, 6.025, 14.103], [0.418, 5.835, 20.589], [9.594, 4.089, 18.969], [6.978, 7.606, 18.329], [2.816, 0.592, 22.594], [8.39, 2.334, 20.779], [5.139, 8.454, 13.867], [0.379, 7.586, 22.55], [0.375, 0.591, 22.544], [6.577, 2.94, 16.236], [5.021, 4.393, 15.536], [4.734, 9.207, 17.034], [9.506, 0.585, 21.07], [6.762, 5.519, 15.588], [8.652, 0.471, 16.878], [4.568, 4.086, 19.0], [0.314, 3.908, 15.273], [1.481, 10.331, 10.992], [-0.077, 8.806, 13.972], [9.25, 2.386, 17.076], [7.782, 8.044, 14.973], [5.306, 2.638, 13.944], [7.265, 2.153, 14.172], [0.921, 9.944, 12.81], [6.428, 6.972, 14.071]]}, "run_times": ["melt and quench of 2 cells with the learned potential PET-MAD, 64 runs (156 atoms): 2,024 to 5,084 s each on 4 vCPUs (AMD EPYC, Intel Xeon).", "r²SCAN relaxation, 128 runs (156 atoms): 91 to 918 s each on 16 vCPUs (AMD EPYC, Intel Xeon).", "HSE06 single point, 4 runs (156 atoms): 401 to 711 s each on 16 vCPUs (AMD EPYC, Intel Xeon)."]}